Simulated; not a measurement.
{"formula": "Nb2AlC", "space_group": "P6_3/mmc", "property": "the elastic constants, and the bulk, shear and Young's moduli", "method": {"name": "small strains, starting from the crystal as relaxed in PBE+D3", "program": "our DFT code", "run_in": "PBE+D3", "as_run": ["Our DFT code strained the relaxed crystal, in PBE+D3."], "in_general": "The cell is strained slightly along each independent direction, its atoms are relaxed, and the elastic constants are read from the stresses, in the ground state's own method and magnetic order. The moduli are Hill's means for a dense polycrystal at 0 K. They say how a perfect crystal gives at first, and nothing of when it yields or breaks. Our DFT code, VASP or ABINIT gives the forces and stresses, and our own scripts fit the constants to them. Outside our DFT code they also relax the atoms, and they correct VASP's stress for its cutoff."}, "notes": ["Our DFT code strained the relaxed crystal, in PBE+D3."], "values": {"bulk_modulus_in_GPa": 188, "shear_modulus_in_GPa": 123, "Young's_modulus_in_GPa": 304}, "structure": {"cell": {"a": 3.084, "c": 13.811}, "sites": [["Nb", "4f", "1/3", "2/3", 0.5899], ["Al", "2c", "1/3", "2/3", 0.25], ["C", "2a", 0, 0, 0]], "relaxed_in": "PBE+D3", "starting_structure": "a calculated one from the Materials Project"}, "notes_on_the_results": {"notes": ["Elastic constants in GPa (atoms relaxed under strains of about 2%, x along a and y in the plane of a and b): C₁₁ = 333, C₁₂ = 103, C₁₃ = 128, C₃₃ = 314, C₄₄ = 153.", "A polycrystal, by Hill's mean: bulk modulus 188 GPa, shear modulus 123 GPa, Young's modulus 304 GPa, Poisson's ratio 0.23."]}, "run_times": {"this_calculation": ["Our DFT code, PBE+D3 relaxation in a fixed cell for the elastic constants, 4 runs (8 atoms, 2,420 k-points): from 5 s (3 steps) to 46 s (4 steps) on 16 vCPUs (AMD EPYC), summing to 77 s."]}}